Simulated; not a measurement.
{"step": "COH* → OH* + C*", "face": "θ-CuAl₂(101)", "about": "Part of a network of reactions for the thermal atomic layer deposition of CuAl2 on itself. The slab was cut from the crystal at rev-vdW-DF2's lattice (a = 6.044, c = 4.870 Å), and is 6.3 Å thick, with its lowest 42% of atoms held and Al and Cu outermost. In rev-vdW-DF2 its surface energy is 20% above that of the lowest face that was tried, (001), at chemical potentials midway between those of the film's equilibria with its two neighbouring solids. In rev-vdW-DF2's tests of this slab with Cl, CO and an adatom, a finer k-mesh than the energies' moved an energy of adsorption by up to 0.03 eV (2.5%), a wider cell (where the site was the same) by 0.01 eV (1.1%), and more held layers by 0.11 eV (10.4%), where the percentages are of those energies' mean size. By rev-vdW-DF2's static energies this ending would take up more Al even at the film's Al-poor limit, so a lone fragment here binds to a face that would probably be partly covered. The film is taken to be this form of the crystal, though it may grow in another, or be amorphous.", "method": "Plane-wave PAW DFT in our DFT code. rev-vdW-DF2 made the structures and vibrations, from starts that learned potentials proposed, and r²SCAN+rVV10, optB88-vdW and RPBE are single points on those structures. optB88-vdW is close kin to rev-vdW-DF2, so their agreement shows little, and RPBE has no dispersion, so it binds large fragments too weakly. A star marks what is adsorbed. Each fragment is alone in its cell on a clean face, where a film that grows is crowded and rough. Energies are electronic, with no zero-point energy unless they say so. The slab is Al48Cu24, with its lowest 30 atoms held, in a cell of 1.41 nm² by 22.5 Å, with a dipole correction. Its k-mesh is 2×2 shifted for structures and 3×3 shifted for energies, which are extrapolated from a Gaussian smearing of 0.2 eV. Each energy had a search for lower electronic states. rev-vdW-DF2's also tested for a magnet, and the other methods have spin only where it found one. Wavenumbers are with the slab held still, so by the reduced mass the stretch of a bond to one of its atoms is too low, by up to about half where that atom is much the lighter. Reactants and products are each at their lowest found, and apart, from runs that aren't among those timed here. Atoms count as bonded within 1.22 times the sum of their covalent radii plus 0.1 Å, and hollows of different stacking aren't told apart.", "search": "The learned potential PET-MAD began 18 scans and 40 guesses with the bonds half made, and refined the lowest, which it also tried at 24 other places. Another learned potential climbed from 32 copies of the lowest tops. DFT tried 3 of the lowest paths, and a lower one may exist. Moves between sites and conformers are taken to be faster than the step. One calculator jumped between all these structures, which is the likely cause of any warning on its trajectory's energy.", "known_errors": ["Against 15 barriers of small molecules on Ru, Rh, Ir and NiAl, derived from measurements (three are those of functionals that match molecular beams, one of them RPBE), the mean absolute error was 0.41 eV (46% of the mean size) in rev-vdW-DF2, 0.50 (55%) in r²SCAN+rVV10, 0.35 (39%) in optB88-vdW and 0.16 (18%) in RPBE. On average rev-vdW-DF2 put the 7 from the gas 0.56 eV (77%) too low, the 5 splittings on the surface 0.29 eV (31%) too low and the 3 recombinations 0.28 eV (22%) too high. In rev-vdW-DF2, 29 differences between them of over 0.2 eV (0.87 on average) were 58% off, and 86% had the right sign. So rev-vdW-DF2 missed our pass mark (0.2 eV and 25%, with differences under 50% off and 85% right in sign). RPBE met it. Trends between faces are barely tested. No measured case had a halogen, a precursor or a large ligand, or was on Mo or a silicide.", "A random 162 steps were searched again on PET-MAD alone, about three times as hard and from another seed. In rev-vdW-DF2 its top was over 0.1 eV lower (about 14% of a typical barrier) in 24, and that much higher in 11. Only 10 of the lower ones were converged saddles that lead to the products, and those were at most 0.5 eV lower.", "As a test of the program alone, VASP made r²SCAN+rVV10 single points on the same structures for 1099 steps of smaller fragments without spin. Its barriers differed from our DFT code's by a mean 0.004 eV (0.6% of their mean size), and by at most 0.03."], "outcome": "The top is a saddle that was converged on DFT's forces, with a negative curvature along its mode. DFT relaxations from its two sides gave the structures before and after it. Those could stop at 0.05 eV/Å, so either may be a shelf and no true minimum.", "top_above_the_reactants_eV": {"rev-vdW-DF2": 0.16, "r²SCAN+rVV10": 0.15, "optB88-vdW": 0.1, "RPBE": 0.14, "range": "0.06 eV, 44% of their mean size (0.06 eV without RPBE)"}, "reaction_energy_eV": {"rev-vdW-DF2": -1.52, "r²SCAN+rVV10": -1.74, "optB88-vdW": -1.57, "RPBE": -1.67, "range": "0.22 eV, 14% of their mean size (0.22 eV without RPBE)", "signs": "agree"}, "rates": {"about": "By transition-state theory, at kT/h over the highest in free energy of the top and the two sides, with no tunnelling, diffusion or count of equivalent paths. Where two fragments meet, a constant is per site, and is to be multiplied by both coverages. The adsorbate's atoms vibrate harmonically on a rigid slab, with imaginary modes and those under 50 cm⁻¹ raised to that, which understates the entropy of what is loosely bound.", "°C": [200, 300, 400], "forward": {"rev-vdW-DF2_zero_point_change_to_the_top_eV": -0.04, "rev-vdW-DF2_prefactor_over_the_top_at_300_°C_per_s": "1.1e+13", "log10_rate_constant_per_s": {"rev-vdW-DF2": [11.7, 12.0, 12.2], "r²SCAN+rVV10": [11.9, 12.1, 12.3], "optB88-vdW": [12.3, 12.5, 12.6], "RPBE": [11.9, 12.2, 12.3], "range": [0.6, 0.5, 0.4], "range_without_RPBE": [0.6, 0.5, 0.4]}}, "backward": {"rev-vdW-DF2_zero_point_change_to_the_top_eV": -0.02, "rev-vdW-DF2_prefactor_over_the_top_at_300_°C_per_s": "4.0e+12", "log10_rate_constant_per_s": {"rev-vdW-DF2": [-5.1, -2.0, 0.2], "r²SCAN+rVV10": [-7.3, -3.8, -1.4], "optB88-vdW": [-5.0, -1.9, 0.2], "RPBE": [-6.5, -3.2, -0.8], "range": [2.3, 1.9, 1.6], "range_without_RPBE": [2.3, 1.9, 1.6]}}}, "in_rev-vdW-DF2": {"apart": {"COH*": "C to 4 Al; O to 1 Al", "C*": "C to 4 Al and 1 Cu", "OH*": "O to 1 Al and 1 Cu"}, "along_the_path": {"before": {"eV_against_the_top_on_the_structures_mesh": -0.17, "parting_C1–O2_Å": 1.52, "bonded": "C to 4 Al; O to 1 Al"}, "top": {"eV_against_the_top_on_the_structures_mesh": 0.0, "parting_C1–O2_Å": 1.91, "bonded": "C to 4 Al; O to 1 Al"}, "after": {"eV_against_the_top_on_the_structures_mesh": -1.95, "parting_C1–O2_Å": 3.34, "bonded": "C to 4 Al and 1 Cu; O to 2 Al"}}, "at_the_top": {"bonds_to_the_slab_Å": {"C1–Al(s)": [1.98, 2.02, 2.09, 2.39], "O2–Al(s)": [1.84]}, "own_bonds_Å": {"O2–H3": 0.98}, "bader_charge_e": -2.51, "bader_charges_e": {"C1": -1.86, "O2": -1.19, "H3": 0.54}, "work_function_eV": {"clean": 4.6, "with_it": 4.55}, "largest_move_of_a_slab_atom_Å": 0.7, "wavenumbers_cm-1": "339i 163 228 418 471 592 651 756 3468", "structure_Å": "C1 0.00 0.00 -0.08; O2 1.16 0.52 1.34; H3 1.72 -0.27 1.49; Al(s) 1.17 -0.36 -1.77; Al(s) -1.15 1.60 -0.28; Al(s) 1.69 1.69 0.03; Al(s) -0.75 -1.87 0.01"}}, "notes_on_the_results": {"doubts": ["C* moves an atom of the slab by 0.9 Å, so it doesn't simply lie on the face as that was cut.", "The minimum just after the top lies 0.29 eV below the products apart, so the way back from there is that much higher."]}, "run_times": ["a search for a fragment's poses with the learned potential PET-MAD (75 atoms): 155 s on 16 vCPUs (AMD EPYC).", "a search for a step's saddles with the learned potential PET-MAD (75 atoms): 845 s on 16 vCPUs (Intel Xeon).", "rev-vdW-DF2 search for a saddle and its ends in our DFT code, with the learned potential PET-MAD choosing the steps (75 atoms): 2,702 s on 16 vCPUs (Intel Xeon).", "rev-vdW-DF2 relaxation of a slab in our DFT code (72 atoms): 53 s on 16 vCPUs (Intel Xeon).", "rev-vdW-DF2 single point on a slab in our DFT code, with a search for lower electronic states, 3 runs (72 to 75 atoms): 18 to 276 s each on 16 vCPUs (AMD EPYC, Intel Xeon).", "r²SCAN+rVV10 single point on a slab in our DFT code, with a search for lower electronic states, 2 runs (72 to 75 atoms): 152 to 161 s each on 16 vCPUs (AMD EPYC, Intel Xeon).", "optB88-vdW single point on a slab in our DFT code, with a search for lower electronic states, 2 runs (72 to 75 atoms): 28 to 53 s each on 16 vCPUs (AMD EPYC).", "RPBE single point on a slab in our DFT code, with a search for lower electronic states, 2 runs (72 to 75 atoms): 21 to 75 s each on 16 vCPUs (AMD EPYC, Intel Xeon).", "searches for saddles and their ends with a learned potential, and not DFT (75 atoms): 23 s on one shared H100.", "rev-vdW-DF2 force constants of an adsorbate by finite differences in our DFT code (75 atoms): 245 s on 16 vCPUs (Intel Xeon)."]}